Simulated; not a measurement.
{"formula": "BaSnVF6", "space_group": "P1", "property": "band gap", "method": {"name": "HSE06, without phonons or spin–orbit coupling, but for the values that name the coupling", "program": "dft", "known_error": "In our tests on 44 magnetic insulators of 3d metals, HSE06 missed the measured gap, mostly an edge of absorption, by 0.7 eV on average, and was usually too wide."}, "notes": ["The least direct gap is taken within one spin.", "Excitations within a partly filled d shell can absorb light far below this gap.", "That is with the moments along c, and is only an estimate, since a magnet's band edges may be other states in the two methods.", "Coordinates of k are in the reciprocal axes of the conventional cell.", "The remaining notes are on the crystal's structure and ground state.", "r²SCAN+U can choose the wrong magnetic order, or give one to a crystal that really has none."], "caution": "The crystal's structure or ground state is in some doubt; see the notes after the results.", "structure": {"cell": {"a": 4.903, "b": 5.563, "c": 5.716, "alpha": 62.81, "beta": 86.71, "gamma": 82.53}, "sites": [["Ba", "1a", 0, 0, 0], ["Sn", "1a", 0.435, 0.3282, 0.3649], ["V", "1a", 0.7036, 0.6848, 0.6215], ["F", "1a", 0.0441, 0.4968, 0.5061], ["F", "1a", 0.3715, 0.9191, 0.689], ["F", "1a", 0.5175, 0.803, 0.2584], ["F", "1a", 0.5447, 0.3201, 0.7278], ["F", "1a", 0.8524, 0.0563, 0.4639], ["F", "1a", 0.892, 0.5441, 0.9751]], "relaxed_in": "r²SCAN+U (U = 1 eV on V)", "starting_structure": "a calculated one from the Alexandria database"}, "values": {"band_gap_eV": 3.01, "gap_type": "indirect, but nearly direct", "valence_top_at": "zone-boundary point k = (0.5, 0, −0.5)", "conduction_bottom_at": "zone-boundary point k = (0, 0.5, 0.5)", "least_direct_gap_eV": 3.04, "least_direct_gap_at": "zone-boundary point k = (0, 0.5, 0.5)", "band_gap_with_spin_orbit_eV": 2.98, "sizes_of_the_largest_moments_within_atomic_spheres_μB": {"V": 2.22}}, "ground_state": {"method": "r²SCAN+U", "program": "dft", "energy_above_hull_meV_per_atom": 107, "band_gap_eV": 2.15, "band_gap_with_spin_orbit_eV": 2.12, "magnetic_order": "ferromagnetic", "kind_of_order_is_decided_in_this_method": false}, "notes_on_the_results": {"notes": ["Both edges belong to the majority spin.", "The gap with spin–orbit coupling is HSE06's, less the 0.03 eV that the coupling takes from the gap in r²SCAN+U on this structure.", "The remaining notes are on the crystal's structure and ground state.", "The magnetic order is undecided, since the lowest states are too close to rank with confidence."]}, "run_times": {"this_property": ["HSE06 single point with band energies (9 atoms, 60 k-points, bands at 7 k-points, spin-polarised): 33 s on 16 vCPUs (AMD EPYC)."]}}